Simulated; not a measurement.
{"formula": "Sc2Ga3Al", "space_group": "P6_3/mmc", "property": "plasma frequency and Fermi velocity", "method": {"name": "r²SCAN", "program": "The DFT code and BoltzTraP2 26.3.1", "known_error": "In our tests on 28 metals, its plasma frequencies missed the measured ones by 13% in the median and were mostly too high, most of all in the magnets Fe and FeSn, at 1.7 and 2.6 times the measured."}, "notes": ["BoltzTraP2 interpolated the bands from 512 irreducible k-points. The sums over the Fermi surface are at 300 K, without spin–orbit coupling. The plasma frequency is Drude's, unscreened. All electrons are taken to have one mean free path λ, which isn't calculated. Correlations that make electrons heavier are left out."], "structure": {"cell": {"a": 5.285, "c": 8.587}, "sites": [["Sc", "4f", "1/3", "2/3", 0.0659], ["Ga", "6h", 0.8274, 0.6548, 0.25], ["Al", "2a", 0, 0, 0]], "relaxed_in": "r²SCAN", "starting_structure": "a calculated one from the Alexandria database"}, "values": {"plasma_frequency_eV": 4.11, "rms_fermi_velocity_1e5_m_per_s": 4.91, "resistivity_times_mean_free_path_1e-16_ohm_m2": 15.1, "lowest_plasma_frequency_eV": 4.05, "highest_plasma_frequency_eV": 4.25, "resistivity_times_mean_free_path_along_best_axis_1e-16_ohm_m2": 14.1, "resistivity_times_mean_free_path_along_worst_axis_1e-16_ohm_m2": 15.6}, "ground_state": {"method": "r²SCAN", "program": "dft", "energy_above_hull_meV_per_atom": 47, "magnetic_order": "none"}, "notes_on_the_results": {"notes": ["The plasma frequency is 4.05 eV in the ab plane and 4.25 along c, with a root mean square of 4.11. On their own k-mesh, these sums have 0.47 states per eV and atom at the Fermi level.", "The resistivity times λ is 15.6 × 10⁻¹⁶ Ω m² in the ab plane and 14.1 along c, with a harmonic mean of 15.1.", "The remaining notes are on the crystal's structure and ground state.", "Another structure of this formula, one from Alexandria in space group Fmmm, lies 30 meV per atom below the crystal."]}, "run_times": {"this_property": ["r²SCAN single point with band energies (12 atoms, 320 k-points, bands at 48 k-points): 22 s on 4 vCPUs (Intel Xeon).", "r²SCAN single point with band energies, 6 runs (12 atoms, 320 k-points): from 8 s (bands at 100 k-points) to 15 s (bands at 512 k-points) on 16 vCPUs (AMD EPYC), summing to 71 s.", "BoltzTraP2, band interpolation and Boltzmann transport, 4 runs (12 atoms, 6 bands): from 4 s (48 irreducible k-points) to 8 s (512 irreducible k-points) on 4 vCPUs (AMD EPYC), summing to 24 s.", "Together these used 22 vCPU-minutes."]}}